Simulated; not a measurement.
{"formula": "In3Sn2Bi", "space_group": "P2_1/m", "property": "Bader charges", "method": {"name": "r²SCAN, with Bader's analysis of the density", "program": "our DFT code", "known_error": "In our tests on over 100 crystals, our DFT code's and VASP's mean charges of an element differed by 0.01 e in the median, and by about 0.3 e at most, in perchlorates, where our DFT code's match a calculation with all the electrons."}, "notes": ["Sites are numbered by element in the order of the structure's list, and are given only where an element's atoms differ by 0.05 e or more.", "A Bader charge is not an oxidation state: in a salt it's usually smaller, and in an alloy it also counts how the atoms share the space.", "Our own script averages the atoms' charges, and gives any maximum of the density on a bond between two like atoms of a non-metal or metalloid to those atoms.", "Electrons between the atoms, as in an electride, count as an atom's unless the density has a maximum there.", "The values leave out spin–orbit coupling.", "The remaining notes are on the crystal's structure and ground state.", "r²SCAN puts grey tin, the reference for Sn, about 0.1 eV per atom too far below white tin, the metal (against the real difference in Mehl et al., arXiv:2010.07168). So a metal's formation energy can be about 0.1 eV too high for each Sn atom, as our fit to measured intermetallics also finds, with a wide scatter. That changes its energy above the hull only where elemental Sn is a competing phase."], "caution": "The crystal's structure or ground state is in some doubt; see the notes after the results.", "values": {"mean_charges_e": {"In": 0.14, "Sn": -0.08, "Bi": -0.26}, "charges_of_unlike_sites_e": {"In1": 0.08, "In2": 0.2, "In3": 0.14}, "mean_basin_volumes_Å3": {"In": 26.0, "Sn": 29.0, "Bi": 32.8}}, "structure": {"cell": {"a": 7.127, "b": 5.728, "c": 8.86, "beta": 110.91}, "sites": [["In", "2e", 0.0861, 0.25, 0.459], ["In", "2e", 0.7482, 0.25, 0.135], ["In", "2e", 0.7559, 0.25, 0.6215], ["Sn", "2e", 0.0724, 0.25, -0.0314], ["Sn", "2e", 0.4025, 0.25, 0.2913], ["Bi", "2e", 0.4166, 0.25, 0.7915]], "relaxed_in": "r²SCAN", "starting_structure": "a calculated one from the Alexandria database"}, "ground_state": {"method": "r²SCAN", "program": "our DFT code", "energy_above_hull_meV_per_atom": 71, "magnetic_order": "none"}, "notes_on_the_results": {"notes": ["The remaining notes are on the crystal's structure and ground state.", "The crystal's relaxation moved far from the starting structure."]}, "run_times": {"this_property": ["Our DFT code, r²SCAN single point with Bader charges (12 atoms, 270 k-points): 12 s on 16 vCPUs (AMD EPYC)."]}}